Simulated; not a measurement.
{"formula": "Th(NO3)2(OH)2·2H2O", "space_group": "C2/c", "property": "lattice thermal conductivity", "of": {"temperature_K": 600}, "method": {"name": "the phonons' Boltzmann equation with three-phonon, four-phonon and isotope scattering, and wave-like tunnelling between branches, on forces from r²SCAN+rVV10", "program": "The DFT code, phono3py 4.13 and FourPhonon 1.3, with our own scripts for the force constants", "known_error": "In our tests near 300 K, some in PBEsol, crystals that were too anharmonic for this method or had imaginary modes came out at 0.3 to 4 times the measured value."}, "notes": ["An element's sites are numbered in the order in which the structure lists them.", "Wavevectors q are in the reciprocal axes of the conventional cell.", "The vibrations are calculated without spin–orbit coupling, which can shift them with such heavy atoms.", "The remaining notes are on the crystal's structure and ground state.", "The gap in r²SCAN+rVV10 is typically 20 to 30% too narrow, by our tests."], "caution": "Some of these results are doubtful; see the notes after them.", "values": {"conductivity_W_per_m_K": null}, "structure": {"cell": {"a": 13.935, "b": 9.021, "c": 5.808, "beta": 102.33}, "sites": [["Th", "4e", 0, 0.1494, 0.25], ["N", "8f", 0.1689, 0.3697, 0.159], ["H", "8f", 0.0799, 0.3903, 0.6239], ["H", "8f", 0.1496, 0.0636, 0.9675], ["H", "8f", 0.1642, 0.274, 0.6594], ["O", "8f", 0.0784, 0.4013, 0.1364], ["O", "8f", 0.0862, 0.032, 0.9929], ["O", "8f", 0.0927, 0.2839, 0.6224], ["O", "8f", 0.1973, 0.247, 0.2516], ["O", "8f", 0.2245, 0.4569, 0.0914]], "relaxed_in": "r²SCAN+rVV10", "starting_structure": "a measured one from the Crystallography Open Database"}, "ground_state": {"method": "r²SCAN+rVV10", "program": "dft", "energy_above_hull_meV_per_atom": 0, "magnetic_order": "none"}, "notes_on_the_results": {"notes": ["The conductivity isn't settled, since the calculation gives its phonons a mean width of 48.3% of their frequencies, counting none as over 100%, which is too wide for the method, whose limit is 8%. That width may be the method's error, since the crystal has stiff bonds, with phonons up to 3676 cm⁻¹, and where such bonds swing, as in a molecular ion, this method can overstate four-phonon scattering. Without four-phonon scattering, whose calculated rates are unsure once they are so high, the mean width would be 6.0%. The fitted force constants give no imaginary phonon.", "Much of the heat would pass by tunnelling between modes, which this method overestimates in a crystal of weakly bound layers, chains or molecules. The solution itself came to 1.68 W/(m K), as a mean over directions. That and the figures below may be far off, and count as no values. In our tests, crystals that were too anharmonic mostly came out at 0.4 to 0.9 times their measured conductivities, but CuI at 4 times. The force constants were fitted to the forces in 70 randomly displaced supercells, with Born charges found by perturbation theory with r²SCAN.", "By direction, the solution came to 2.40 W/(m K) along a, 1.98 along b and 0.70 along c, and its principal values are 0.66, 1.98 and 2.40. The lowest lies 3° from the normal to a and b. The lowest isn't settled, since much of it is tunnelling between modes, which this method overestimates across weakly bound layers or chains. The middle principal value, 1.98, may be too high, since 96% of it is tunnelling between modes, which this method overestimates across weakly bound chains or molecules.", "The heat capacity is 3.29 MJ/(m³ K). In displacements as large as classical thermal motion's, the cubic forces are 21% of the harmonic ones. The strongest bonds set that figure, which says little of a loosely held atom. Over all the modes, most of which carry little heat, the phonons' widths are on average 48.3% of their frequencies, and would be 6.0% without four-phonon scattering. Four-phonon collisions make 57% of the scattering of those that carry the heat.", "Half of the heat is carried by phonons below 40 cm⁻¹, and nine tenths below 226, in a spectrum that reaches 3676 and whose widest gap runs from 1674 to 3505. Half is carried by free paths of over 2.3 nm, in modes that hold 0.37% of the heat capacity. Half is carried by phonons that are faster than 2.0 km/s, and half by those that live longer than 1.3 ps. These medians follow whichever modes still carry the heat, so more scattering can raise them.", "By frequency, in steps of 50 cm⁻¹ from zero, the shares of the heat are 70, 14, 3, 2, 3, 1, 0 and 5%, with 3% above 400. By branch, counted from the lowest at each wavevector, the first 6 carry 22, 31, 26, 2, 1 and 0%, and the other 108 together 17%.", "These are the 8 modes with the largest shares of the heat on this mesh of 126 wavevectors, each with its number of equivalent wavevectors, its frequency, speed and lifetime, and their joint share: branch 3 at q = (1/3, 0, 0), ×2, 40 cm⁻¹, 4.5 km/s, 1.9 ps, 6.7%; branch 2 at q = (1/3, 0, 0), ×2, 19 cm⁻¹, 2.2 km/s, 6.9 ps, 5.9%; branch 2 at q = (0, 0, 1/7), ×2, 17 cm⁻¹, 2.0 km/s, 8.1 ps, 5.8%; branch 3 at q = (1/3, 0, −1/7), ×2, 43 cm⁻¹, 3.8 km/s, 1.9 ps, 5.0%; branch 3 at q = (0, 0, 1/7), ×2, 28 cm⁻¹, 3.1 km/s, 2.4 ps, 4.2%; branch 1 at q = (1/3, 0, −1/7), ×2, 23 cm⁻¹, 2.1 km/s, 3.9 ps, 3.3%; branch 1 at q = (0, 0, 1/7), ×2, 17 cm⁻¹, 2.0 km/s, 4.3 ps, 3.1%; branch 3 at q = (1/3, 1/3, 0), ×4, 60 cm⁻¹, 2.8 km/s, 0.73 ps, 2.6%. The modes nearest Γ also stand for the longer waves that the mesh misses, so their shares, and those of the lowest frequencies, depend on the mesh. The four-phonon rates are sampled at random, so the lifetime and share of a mode that is scattered mostly that way can be far off.", "It would be 18% higher without four-phonon scattering, the same with one isotope of each element, and the same by relaxation times. Tunnelling between modes gives 91% of it, or 1.5 W/(m K), which is left out of the shares of the heat above. In grains of 100 nm, whose walls scatter every phonon, it is 1.67 W/(m K), or 99% as much. That includes 1.5 W/(m K) of tunnelling, which was calculated again with the walls' scattering added to the modes' widths. Of the heat in those grains, tunnelling aside, half is carried below 40 cm⁻¹ and nine tenths below 238, and the lowest three branches carry 79%. Tunnelling isn't calculated again for the mean values without four-phonon scattering and with one isotope of each element, but is held at 1.5 W/(m K).", "By the fitted force constants, the lowest optical mode at Γ is 69 cm⁻¹, moving the atoms mostly along c, with 64% of its kinetic energy on O (40% on O5 and 13% on O4) and 25% on Th; and the lowest mode of the waves that double the cell, at the zone-boundary point q = (1, 0, 0), is 33 cm⁻¹, moving the atoms mostly along c, with 72% of its kinetic energy on Th and 26% on O. Under 40 cm⁻¹ the fit can be off by tens of cm⁻¹, and can hide a weak instability. A mode can be low because its atoms are heavy, so these shares needn't show which atom is held most loosely.", "At 600 K its phonons are strongly damped. Heat then also shifts their frequencies, which is left out, and can change the value by a third or more. The widths and the four-phonon share may be too high, and the conductivity too low, since the crystal has stiff bonds, with phonons up to 3676 cm⁻¹, and where such bonds swing, as in a molecular ion, this method can overstate four-phonon scattering. Hydrogen's zero-point motion is large, and its effect on the force constants is left out. In our test, r²SCAN gave LiH 1.5 times its measured conductivity, and NaH 3 times a pressed pellet's.", "A separate calculation of its harmonic spectrum, by frozen waves, found no imaginary mode at its own wavevectors."]}, "run_times": {"this_property": ["Drawing of randomly displaced supercells: 5 s on 4 vCPUs (AMD EPYC).", "r²SCAN+rVV10 single point, 74 runs: from 9 s (114 atoms, 3 k-points) to 44 s (190 atoms, 2×2×2 k-mesh) on 16 vCPUs, summing to 22 min.", "r²SCAN DFPT permittivity and Born charges with their ground state (38 atoms, 32 k-points, further k-points of its own for the field's response): 17 s on 16 vCPUs (AMD EPYC).", "phono3py and FourPhonon, phonon Boltzmann transport with three-phonon scattering and randomly sampled four-phonon processes, after a fit of force constants to given forces (38 atoms, 126 three-phonon q-points): 19 min on 16 vCPUs (AMD EPYC).", "Together these used 11 vCPU-hours."]}}